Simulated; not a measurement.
{"series": "ZrO2 with 2 La on cation sites, 1 X on cation sites and 1 anion vacancy, in a cell of 32 formula units, stress-free", "what_changes": "the element X", "about": "These values are gathered from the members' own records, and the series may have further members that aren't given here. A pair of members is compared in the methods that have both. The methods disagree on it if two put it in opposite orders, each by more than any stated margin, and it's otherwise too close to tell if one is within that margin. Signs are counted likewise. A percentage is null where the mean size is within the margin. Agreement between methods doesn't show that they're right.", "quantities": [{"quantity": "the monoclinic (P2₁/c) phase's energy over the polar phase's, in meV per formula unit", "methods_and_checks": ["DFT, from structures that the learned potential PET-MAD proposed. Each semilocal functional has its own relaxations, and any other method is a single point on those of r²SCAN+rVV10. The nearest checks against measurements follow, for r²SCAN+rVV10. The tetragonal phase's energy over the monoclinic's at 0 K, against the heats of that change in hot HfO2 and ZrO2: 28% too high on 2 values (mark 30%); the change is 98% off. This missed our marks. Whether the dopants with which one lab found a high remanent polarisation (Y, La, Sr, Ba, Nd, Sm and Er) favour polar over monoclinic HfO2, at 6.25%, more than those with a low one (Al, Ga, In, Mg, Co and Ni): 42 of 42 pairs go the right way. This met our marks. The order within either group wasn't tested. Which way HfO2's phases move with more Y, Sr, Ba, Mg or Ce, against experiment: 5 of 6 go the right way. This met our marks. The wrong one is Mg's."], "members": [{"member": "Si", "note": "Its own record lists a doubt. The cell that is listed as the monoclinic phase is strongly distorted, and lies 27% of the way to the tetragonal phase.", "r²SCAN": -31.8, "PBEsol": -31.3, "LDA": -14.4, "HSE06": -47.2}, {"member": "Ge", "r²SCAN+rVV10": -13.7, "r²SCAN": -29.9, "PBEsol": -31.4, "LDA": -15.7, "HSE06": -42.5}, {"member": "Ce", "r²SCAN+rVV10": -7.6, "r²SCAN": -20.7, "PBEsol": -22.4, "LDA": -9.6, "HSE06": -28.9}, {"member": "Ti", "r²SCAN+rVV10": -13.7, "r²SCAN": -30.0, "PBEsol": -32.4, "LDA": -17.3, "HSE06": -44.2}]}, {"quantity": "the tetragonal (P4₂/nmc) phase's energy over the polar phase's, in meV per formula unit", "methods_and_checks": ["DFT, from structures that the learned potential PET-MAD proposed. Each semilocal functional has its own relaxations, and any other method is a single point on those of r²SCAN+rVV10. The nearest checks against measurements follow, for r²SCAN+rVV10. The tetragonal phase's energy over the monoclinic's at 0 K, against the heats of that change in hot HfO2 and ZrO2: 28% too high on 2 values (mark 30%); the change is 98% off. This missed our marks. Whether the dopants with which one lab found a high remanent polarisation (Y, La, Sr, Ba, Nd, Sm and Er) favour polar over monoclinic HfO2, at 6.25%, more than those with a low one (Al, Ga, In, Mg, Co and Ni): 42 of 42 pairs go the right way. This met our marks. The order within either group wasn't tested. Which way HfO2's phases move with more Y, Sr, Ba, Mg or Ce, against experiment: 5 of 6 go the right way. This met our marks. The wrong one is Mg's."], "members": [{"member": "Si", "r²SCAN+rVV10": -41.4, "r²SCAN": -34.6, "PBEsol": -39.7, "LDA": -56.1, "HSE06": -32.3}, {"member": "Ge", "r²SCAN+rVV10": -36.1, "r²SCAN": -30.7, "PBEsol": -34.0, "LDA": -48.5, "HSE06": -29.1}, {"member": "Ce", "r²SCAN+rVV10": -3.7, "r²SCAN": 0.9, "PBEsol": -6.5, "LDA": -22.8, "HSE06": 1.0}, {"member": "Ti", "r²SCAN+rVV10": -12.2, "r²SCAN": -8.9, "PBEsol": -12.9, "LDA": -25.8, "HSE06": -11.1}], "agreement": {"margin": 2.0, "all methods": {"on_each_member's_sign": {"agree": 3, "disagree": 0, "too_close_to_tell": 1}, "on_each_pair's_order": {"agree": 6, "disagree": 0}}, "r²SCAN against r²SCAN+rVV10": {"on_each_member's_sign": {"agree": 3, "disagree": 0, "too_close_to_tell": 1}, "on_each_pair's_order": {"agree": 6, "disagree": 0}, "mean_difference": 5.02, "mean_absolute_difference_as_percent_of_the_mean_size": 21.5, "mean_absolute_difference_in_changes_between_members_as_percent_of_their_mean_size": 8.2}, "PBEsol against r²SCAN+rVV10": {"on_each_member's_sign": {"agree": 4, "disagree": 0}, "on_each_pair's_order": {"agree": 6, "disagree": 0}, "mean_difference": 0.075, "mean_absolute_difference_as_percent_of_the_mean_size": 7.8, "mean_absolute_difference_in_changes_between_members_as_percent_of_their_mean_size": 12.5}, "LDA against r²SCAN+rVV10": {"on_each_member's_sign": {"agree": 4, "disagree": 0}, "on_each_pair's_order": {"agree": 6, "disagree": 0}, "mean_difference": -15.0, "mean_absolute_difference_as_percent_of_the_mean_size": 64.0, "mean_absolute_difference_in_changes_between_members_as_percent_of_their_mean_size": 15.5}, "HSE06 against r²SCAN+rVV10": {"on_each_member's_sign": {"agree": 3, "disagree": 0, "too_close_to_tell": 1}, "on_each_pair's_order": {"agree": 6, "disagree": 0}, "mean_difference": 5.48, "mean_absolute_difference_as_percent_of_the_mean_size": 23.4, "mean_absolute_difference_in_changes_between_members_as_percent_of_their_mean_size": 19.2}}}, {"quantity": "the polar phase's gap, in eV", "methods_and_checks": ["DFT, from structures that the learned potential PET-MAD proposed. Each semilocal functional has its own relaxations, and any other method is a single point on those of r²SCAN+rVV10. The gap counts a defect's level. The nearest checks against measurements follow. The HSE06 gap, against a film of Hf0.5Zr0.5O2: 6% too high on 1 value (mark 10%). This met our marks."], "members": [{"member": "Si", "r²SCAN+rVV10": 4.12, "r²SCAN": 4.12, "PBEsol": 3.64, "LDA": 3.65, "HSE06": 5.24}, {"member": "Ge", "r²SCAN+rVV10": 4.19, "r²SCAN": 4.21, "PBEsol": 3.69, "LDA": 3.68, "HSE06": 5.31}, {"member": "Ce", "r²SCAN+rVV10": 2.36, "r²SCAN": 2.32, "PBEsol": 2.08, "LDA": 2.14, "HSE06": 3.96}, {"member": "Ti", "r²SCAN+rVV10": 3.43, "r²SCAN": 3.43, "PBEsol": 3.05, "LDA": 3.06, "HSE06": 4.67}], "agreement": {"margin": 0.03, "all methods": {"on_each_member's_sign": {"agree": 4, "disagree": 0}, "on_each_pair's_order": {"agree": 5, "disagree": 0, "too_close_to_tell": 1}}, "r²SCAN against r²SCAN+rVV10": {"on_each_member's_sign": {"agree": 4, "disagree": 0}, "on_each_pair's_order": {"agree": 6, "disagree": 0}, "mean_difference": -0.005, "mean_absolute_difference_as_percent_of_the_mean_size": 0.4, "mean_absolute_difference_in_changes_between_members_as_percent_of_their_mean_size": 2.9}, "PBEsol against r²SCAN+rVV10": {"on_each_member's_sign": {"agree": 4, "disagree": 0}, "on_each_pair's_order": {"agree": 6, "disagree": 0}, "mean_difference": -0.41, "mean_absolute_difference_as_percent_of_the_mean_size": 11.6, "mean_absolute_difference_in_changes_between_members_as_percent_of_their_mean_size": 12.3}, "LDA against r²SCAN+rVV10": {"on_each_member's_sign": {"agree": 4, "disagree": 0}, "on_each_pair's_order": {"agree": 5, "disagree": 0, "too_close_to_tell": 1}, "mean_difference": -0.393, "mean_absolute_difference_as_percent_of_the_mean_size": 11.1, "mean_absolute_difference_in_changes_between_members_as_percent_of_their_mean_size": 15.7}, "HSE06 against r²SCAN+rVV10": {"on_each_member's_sign": {"agree": 4, "disagree": 0}, "on_each_pair's_order": {"agree": 6, "disagree": 0}, "mean_difference": 1.27, "mean_absolute_difference_as_percent_of_the_mean_size": 36.0, "mean_absolute_difference_in_changes_between_members_as_percent_of_their_mean_size": 25.2}}}, {"quantity": "the barrier to uniform reversal by the tetragonal structure, in meV per formula unit", "methods_and_checks": ["DFT, from structures that the learned potential PET-MAD proposed. Each semilocal functional has its own relaxations, and any other method is a single point on those of r²SCAN+rVV10. A barrier is its top over the starting state, so it leaves out the larger climb from any lower structure on the way. Barriers have no measured values. The nearest checks against measurements follow, for r²SCAN+rVV10. The steepest slope of a uniform reversal's energy against its polarisation, on the route where it's least, against the coercive fields along c of (111) HfO2 films with Ce, Y or Zr: 7.7 times as large on 5 values (mark 50%). This missed our marks. Films switch by nuclei and moving walls."], "members": [{"member": "Si", "note": "Its own record lists a doubt. The free path reaches the same state as the route by the tetragonal structure over a lower top whose rows are also in step, so that band's barrier may be only an upper bound. The rest of the free path needn't be uniform, though.", "r²SCAN": 33.7, "PBEsol": 29.7, "LDA": 25.4, "HSE06": 34.2}, {"member": "Ge", "note": "Its own record lists a doubt. In LDA, the reversed state of the route by the tetragonal structure relaxed to a structure nearer to the tetragonal phase. The free path reaches the same state as the route by the tetragonal structure over a lower top whose rows are also in step, so that band's barrier may be only an upper bound. The rest of the free path needn't be uniform, though.", "r²SCAN": 25.6, "PBEsol": 24.2, "HSE06": 26.3}, {"member": "Ce", "note": "Its own record lists a doubt. In LDA, the reversed state of the route by the tetragonal structure relaxed to a structure nearer to the tetragonal phase.", "r²SCAN+rVV10": 35.3, "r²SCAN": 33.8, "PBEsol": 31.7, "HSE06": 31.9}, {"member": "Ti", "r²SCAN+rVV10": 23.0, "r²SCAN": 20.7, "PBEsol": 21.5, "LDA": 20.2, "HSE06": 18.4}]}, {"quantity": "the barrier to uniform reversal across the cation planes, in meV per formula unit", "methods_and_checks": ["DFT, from structures that the learned potential PET-MAD proposed. Each semilocal functional has its own relaxations, and any other method is a single point on those of r²SCAN+rVV10. A barrier is its top over the starting state, so it leaves out the larger climb from any lower structure on the way. Barriers have no measured values. The nearest checks against measurements follow, for r²SCAN+rVV10. The steepest slope of a uniform reversal's energy against its polarisation, on the route where it's least, against the coercive fields along c of (111) HfO2 films with Ce, Y or Zr: 7.7 times as large on 5 values (mark 50%). This missed our marks. Films switch by nuclei and moving walls."], "members": [{"member": "Si", "r²SCAN+rVV10": 120.6, "r²SCAN": 131.4, "PBEsol": 120.4, "LDA": 118.7, "HSE06": 150.0}, {"member": "Ge", "note": "Its own record lists a doubt. In LDA, the reversed state of the route across the cation planes relaxed to a structure nearer to the tetragonal phase.", "r²SCAN+rVV10": 126.7, "r²SCAN": 138.7, "PBEsol": 126.5, "HSE06": 157.7}, {"member": "Ce", "r²SCAN+rVV10": 120.8, "r²SCAN": 131.8, "PBEsol": 123.6, "LDA": 122.5, "HSE06": 150.4}, {"member": "Ti", "r²SCAN+rVV10": 117.7, "r²SCAN": 129.3, "PBEsol": 121.1, "LDA": 117.8, "HSE06": 148.4}], "agreement": {"margin": 2.0, "all methods": {"on_each_member's_sign": {"agree": 4, "disagree": 0}, "on_each_pair's_order": {"agree": 3, "disagree": 0, "too_close_to_tell": 3}}, "r²SCAN against r²SCAN+rVV10": {"on_each_member's_sign": {"agree": 4, "disagree": 0}, "on_each_pair's_order": {"agree": 5, "disagree": 0, "too_close_to_tell": 1}, "mean_difference": 11.4, "mean_absolute_difference_as_percent_of_the_mean_size": 9.3, "mean_absolute_difference_in_changes_between_members_as_percent_of_their_mean_size": 15.4}, "PBEsol against r²SCAN+rVV10": {"on_each_member's_sign": {"agree": 4, "disagree": 0}, "on_each_pair's_order": {"agree": 4, "disagree": 0, "too_close_to_tell": 2}, "mean_difference": 1.45, "mean_absolute_difference_as_percent_of_the_mean_size": 1.4, "mean_absolute_difference_in_changes_between_members_as_percent_of_their_mean_size": 50.7}, "HSE06 against r²SCAN+rVV10": {"on_each_member's_sign": {"agree": 4, "disagree": 0}, "on_each_pair's_order": {"agree": 3, "disagree": 0, "too_close_to_tell": 3}, "mean_difference": 30.2, "mean_absolute_difference_as_percent_of_the_mean_size": 24.8, "mean_absolute_difference_in_changes_between_members_as_percent_of_their_mean_size": 21.7}, "LDA against r²SCAN+rVV10": {"on_each_member's_sign": {"agree": 3, "disagree": 0}, "on_each_pair's_order": {"agree": 1, "disagree": 0, "too_close_to_tell": 2}, "mean_difference": -0.0333, "mean_absolute_difference_as_percent_of_the_mean_size": 1.0, "mean_absolute_difference_in_changes_between_members_as_percent_of_their_mean_size": 116.1}}}, {"quantity": "the barrier on the lowest free path found, in meV per formula unit", "methods_and_checks": ["DFT, from structures that the learned potential PET-MAD proposed. Each semilocal functional has its own relaxations, and any other method is a single point on those of r²SCAN+rVV10. A barrier is its top over the starting state, so it leaves out the larger climb from any lower structure on the way. On a free path the rows of atoms needn't reverse in step, so its barrier depends on the cell's size. The main method is r²SCAN+rVV10. The other methods have only the saddle that is highest in the main one. Barriers have no measured values. The nearest checks against measurements follow, for r²SCAN+rVV10. The steepest slope of a uniform reversal's energy against its polarisation, on the route where it's least, against the coercive fields along c of (111) HfO2 films with Ce, Y or Zr: 7.7 times as large on 5 values (mark 50%). This missed our marks. Films switch by nuclei and moving walls."], "members": [{"member": "Si", "note": "Its rows are in step at its top. Not every route had a reversed state to search towards.", "r²SCAN+rVV10": 29.8, "r²SCAN": 30.7, "PBEsol": 25.6, "LDA": 23.8, "HSE06": 30.5}, {"member": "Ge", "note": "Its rows are in step at its top.", "r²SCAN+rVV10": 20.3, "r²SCAN": 20.4, "PBEsol": 18.6, "LDA": 17.8, "HSE06": 20.6}, {"member": "Ce", "note": "Its own record lists a doubt. r²SCAN+rVV10 found no saddle near the free path's top, which was only relaxed across PET-MAD's path, and wasn't relaxed in other functionals.", "r²SCAN+rVV10": 26.5, "HSE06": 25.6}, {"member": "Ti", "r²SCAN+rVV10": 14.4, "r²SCAN": 12.8, "PBEsol": 12.5, "LDA": 10.4, "HSE06": 10.2}], "agreement": {"margin": 2.0, "all methods": {"on_each_member's_sign": {"agree": 4, "disagree": 0}, "on_each_pair's_order": {"agree": 6, "disagree": 0}}, "HSE06 against r²SCAN+rVV10": {"on_each_member's_sign": {"agree": 4, "disagree": 0}, "on_each_pair's_order": {"agree": 6, "disagree": 0}, "mean_difference": -1.02, "mean_absolute_difference_as_percent_of_the_mean_size": 6.7, "mean_absolute_difference_in_changes_between_members_as_percent_of_their_mean_size": 30.3}, "r²SCAN against r²SCAN+rVV10": {"on_each_member's_sign": {"agree": 3, "disagree": 0}, "on_each_pair's_order": {"agree": 3, "disagree": 0}, "mean_difference": -0.2, "mean_absolute_difference_as_percent_of_the_mean_size": 4.0, "mean_absolute_difference_in_changes_between_members_as_percent_of_their_mean_size": 16.2}, "PBEsol against r²SCAN+rVV10": {"on_each_member's_sign": {"agree": 3, "disagree": 0}, "on_each_pair's_order": {"agree": 3, "disagree": 0}, "mean_difference": -2.6, "mean_absolute_difference_as_percent_of_the_mean_size": 12.1, "mean_absolute_difference_in_changes_between_members_as_percent_of_their_mean_size": 16.2}, "LDA against r²SCAN+rVV10": {"on_each_member's_sign": {"agree": 3, "disagree": 0}, "on_each_pair's_order": {"agree": 3, "disagree": 0}, "mean_difference": -4.17, "mean_absolute_difference_as_percent_of_the_mean_size": 19.4, "mean_absolute_difference_in_changes_between_members_as_percent_of_their_mean_size": 22.7}}}, {"quantity": "the polarisation that reverses by the tetragonal structure, in μC/cm²", "methods_and_checks": ["DFT, from structures that the learned potential PET-MAD proposed. Each semilocal functional has its own relaxations, and any other method is a single point on those of r²SCAN+rVV10. The nearest checks against measurements follow, for r²SCAN+rVV10. The polarisation by the tetragonal route, against spontaneous ones inferred from Y-doped HfO2 films: 12% off on 3 values (mark 20%). This met our marks. That polarisation, against √3 times the remanent one of (111) HfO2 films with Ce, Y or Zr: 2.1 times as large on 5 values (mark 20%); the changes are 46% off; 2 of 2 go the right way. This missed our marks. A remanent value counts only the part of a film that is polar and switches."], "members": [{"member": "Si", "r²SCAN+rVV10": 39.9, "r²SCAN": 38.1, "PBEsol": 41.0, "LDA": 41.2}, {"member": "Ge", "note": "Its own record lists a doubt. In LDA, the reversed state of the route by the tetragonal structure relaxed to a structure nearer to the tetragonal phase.", "r²SCAN+rVV10": 42.1, "r²SCAN": 40.3, "PBEsol": 43.2}, {"member": "Ce", "note": "Its own record lists a doubt. In LDA, the reversed state of the route by the tetragonal structure relaxed to a structure nearer to the tetragonal phase.", "r²SCAN+rVV10": 44.4, "r²SCAN": 42.5, "PBEsol": 44.7}, {"member": "Ti", "r²SCAN+rVV10": 46.8, "r²SCAN": 44.4, "PBEsol": 47.3, "LDA": 48.9}], "agreement": {"margin": 0.3, "all methods": {"on_each_member's_sign": {"agree": 4, "disagree": 0}, "on_each_pair's_order": {"agree": 6, "disagree": 0}}, "r²SCAN against r²SCAN+rVV10": {"on_each_member's_sign": {"agree": 4, "disagree": 0}, "on_each_pair's_order": {"agree": 6, "disagree": 0}, "mean_difference": -1.97, "mean_absolute_difference_as_percent_of_the_mean_size": 4.6, "mean_absolute_difference_in_changes_between_members_as_percent_of_their_mean_size": 8.3}, "PBEsol against r²SCAN+rVV10": {"on_each_member's_sign": {"agree": 4, "disagree": 0}, "on_each_pair's_order": {"agree": 6, "disagree": 0}, "mean_difference": 0.75, "mean_absolute_difference_as_percent_of_the_mean_size": 1.7, "mean_absolute_difference_in_changes_between_members_as_percent_of_their_mean_size": 13.0}, "LDA against r²SCAN+rVV10": {"on_each_member's_sign": {"agree": 2, "disagree": 0}, "on_each_pair's_order": {"agree": 1, "disagree": 0}, "mean_difference": 1.7, "mean_absolute_difference_as_percent_of_the_mean_size": 3.9, "mean_absolute_difference_in_changes_between_members_as_percent_of_their_mean_size": 11.6}}}, {"quantity": "the polarisation that reverses across the cation planes, in μC/cm²", "methods_and_checks": ["DFT, from structures that the learned potential PET-MAD proposed. Each semilocal functional has its own relaxations, and any other method is a single point on those of r²SCAN+rVV10. The nearest checks against measurements follow, for r²SCAN+rVV10. The polarisation by the tetragonal route, against spontaneous ones inferred from Y-doped HfO2 films: 12% off on 3 values (mark 20%). This met our marks. That polarisation, against √3 times the remanent one of (111) HfO2 films with Ce, Y or Zr: 2.1 times as large on 5 values (mark 20%); the changes are 46% off; 2 of 2 go the right way. This missed our marks. A remanent value counts only the part of a film that is polar and switches."], "members": [{"member": "Si", "r²SCAN+rVV10": 73.6, "r²SCAN": 75.1, "PBEsol": 73.6, "LDA": 74.3}, {"member": "Ge", "note": "Its own record lists a doubt. In LDA, the reversed state of the route across the cation planes relaxed to a structure nearer to the tetragonal phase.", "r²SCAN+rVV10": 73.0, "r²SCAN": 73.8, "PBEsol": 72.2}, {"member": "Ce", "r²SCAN+rVV10": 68.2, "r²SCAN": 69.4, "PBEsol": 68.7, "LDA": 69.3}, {"member": "Ti", "r²SCAN+rVV10": 66.3, "r²SCAN": 69.3, "PBEsol": 66.5, "LDA": 66.5}], "agreement": {"margin": 0.3, "all methods": {"on_each_member's_sign": {"agree": 4, "disagree": 0}, "on_each_pair's_order": {"agree": 5, "disagree": 0, "too_close_to_tell": 1}}, "r²SCAN against r²SCAN+rVV10": {"on_each_member's_sign": {"agree": 4, "disagree": 0}, "on_each_pair's_order": {"agree": 5, "disagree": 0, "too_close_to_tell": 1}, "mean_difference": 1.62, "mean_absolute_difference_as_percent_of_the_mean_size": 2.3, "mean_absolute_difference_in_changes_between_members_as_percent_of_their_mean_size": 25.8}, "PBEsol against r²SCAN+rVV10": {"on_each_member's_sign": {"agree": 4, "disagree": 0}, "on_each_pair's_order": {"agree": 6, "disagree": 0}, "mean_difference": -0.025, "mean_absolute_difference_as_percent_of_the_mean_size": 0.5, "mean_absolute_difference_in_changes_between_members_as_percent_of_their_mean_size": 15.4}, "LDA against r²SCAN+rVV10": {"on_each_member's_sign": {"agree": 3, "disagree": 0}, "on_each_pair's_order": {"agree": 3, "disagree": 0}, "mean_difference": 0.667, "mean_absolute_difference_as_percent_of_the_mean_size": 1.0, "mean_absolute_difference_in_changes_between_members_as_percent_of_their_mean_size": 12.3}}}]}